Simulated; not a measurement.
{"formula": "Na3SbS3", "space_group": "P2_13", "property": "lattice thermal conductivity", "of": {"temperature_K": 300}, "method": {"name": "the phonons' Boltzmann equation with three-phonon, four-phonon and isotope scattering, and wave-like tunnelling between branches, on forces from r²SCAN", "program": "The DFT code, phono3py 4.13 and FourPhonon 1.3, with our own scripts for the force constants", "known_error": "In our tests near 300 K, some in PBEsol, crystals that were too anharmonic for this method or had imaginary modes came out at 0.3 to 4 times the measured value."}, "notes": ["The crystal is taken as perfectly ordered, and any mixing of its elements on one kind of site, as in a solid solution, would usually lower the conductivity, and greatly if their masses differ widely.", "An element's sites are numbered in the order in which the structure lists them.", "Wavevectors q are in the reciprocal axes of the conventional cell.", "The values leave out spin–orbit coupling.", "The remaining notes are on the crystal's structure and ground state.", "A real form can lie above another if it is made at high pressure or temperature. DFT can also misrank two forms, as r²SCAN puts rutile above anatase, and hcp Co above bcc.", "The gap in r²SCAN is typically 20 to 30% too narrow, by our tests."], "caution": "Some of these results are doubtful; see the notes after them.", "structure": {"cell": {"a": 8.661}, "sites": [["Na", "4a", 0.0603, 0.0603, 0.0603], ["Na", "4a", 0.5691, 0.5691, 0.5691], ["Na", "4a", 0.8261, 0.8261, 0.8261], ["Sb", "4a", 0.2843, 0.2843, 0.2843], ["S", "12b", 0.0146, 0.2496, 0.3574]], "relaxed_in": "r²SCAN", "starting_structure": "a calculated one from the Materials Project"}, "values": {"conductivity_W_per_m_K": null}, "ground_state": {"method": "r²SCAN", "program": "dft", "energy_above_hull_meV_per_atom": 8, "magnetic_order": "none"}, "notes_on_the_results": {"notes": ["The conductivity isn't settled, since at 300 K the calculated widths of its phonons are on average 9.8% of their frequencies, and we trust this perturbation theory only up to 8%. Without four-phonon scattering, whose calculated rates are unsure once they are so high, the mean width would be 5.4%. The fitted force constants give no imaginary phonon.", "The solution itself came to 0.44 W/(m K), as a mean over directions. That and the figures below may be far off, and count as no values. In our tests, crystals that were too anharmonic mostly came out at 0.4 to 0.9 times their measured conductivities, but CuI at 4 times. The force constants were fitted to the forces in 50 randomly displaced supercells, with Born charges found by perturbation theory with r²SCAN.", "The heat capacity is 1.68 MJ/(m³ K). In displacements as large as classical thermal motion's, the cubic forces are 24% of the harmonic ones. The strongest bonds set that figure, which says little of a loosely held atom. Over all the modes, most of which carry little heat, the phonons' widths are on average 9.8% of their frequencies, and would be 5.4% without four-phonon scattering. Four-phonon collisions make 19% of the scattering of those that carry the heat.", "Half of the heat is carried by phonons below 33 cm⁻¹, and nine tenths below 166, in a spectrum that reaches 355 and whose widest gap runs from 222 to 295. Half is carried by free paths of over 4.1 nm, in modes that hold 0.62% of the heat capacity. Half is carried by phonons that are faster than 1.9 km/s, and half by those that live longer than 1.7 ps. These medians follow whichever modes still carry the heat, so more scattering can raise them.", "By frequency, in steps of 50 cm⁻¹ from zero, the shares of the heat are 75, 7, 5, 7, 1 and 1%, with 5% above 300. By branch, counted from the lowest at each wavevector, the first 6 carry 25, 25, 23, 2, 1 and 0%, and the other 78 together 23%.", "These are the 8 modes with the largest shares of the heat on this mesh of 125 wavevectors, each with its number of equivalent wavevectors, its frequency, speed and lifetime, and their joint share: branch 3 at q = (1/5, 0, 0), ×6, 29 cm⁻¹, 3.4 km/s, 3.0 ps, 10.7%; branch 1 at q = (1/5, 0, 0), ×6, 15 cm⁻¹, 2.0 km/s, 7.5 ps, 9.6%; branch 3 at q = (1/5, 1/5, 0), ×12, 39 cm⁻¹, 3.0 km/s, 1.7 ps, 8.6%; branch 2 at q = (1/5, 0, 0), ×6, 16 cm⁻¹, 2.0 km/s, 6.1 ps, 7.8%; branch 1 at q = (1/5, 1/5, 0), ×12, 22 cm⁻¹, 1.9 km/s, 3.2 ps, 6.1%; branch 2 at q = (1/5, 1/5, 0), ×12, 23 cm⁻¹, 2.0 km/s, 2.2 ps, 5.0%; branch 2 at q = (1/5, 1/5, 1/5), ×8, 28 cm⁻¹, 2.0 km/s, 2.1 ps, 2.9%; branch 2 at q = (2/5, 1/5, 1/5), ×24, 38 cm⁻¹, 1.6 km/s, 1.2 ps, 2.5%. The modes nearest Γ also stand for the longer waves that the mesh misses, so their shares, and those of the lowest frequencies, depend on the mesh. The four-phonon rates are sampled at random, so the lifetime and share of a mode that is scattered mostly that way can be far off.", "It would be 11% higher without four-phonon scattering, the same with one isotope of each element, and the same by relaxation times, which treat every collision as resisting the flow. Tunnelling between modes gives 59% of it, or 0.26 W/(m K), which is left out of the shares of the heat above. Our own correction for the longest sound waves, which phono3py's mesh samples poorly, gives 8% of the conductivity. In grains of 100 nm, whose walls scatter every phonon, it is 0.43 W/(m K), or 98% as much. That includes 0.26 W/(m K) of tunnelling, which was calculated again with the walls' scattering added to the modes' widths. Of the heat in those grains, tunnelling aside, half is carried below 35 cm⁻¹ and nine tenths below 167, and the lowest three branches carry 71%. Tunnelling isn't calculated again for the mean values without four-phonon scattering and with one isotope of each element, but is held at 0.26 W/(m K).", "By the fitted force constants, the lowest optical mode at Γ is 54 cm⁻¹, with 52% of its kinetic energy on Sb, 34% on S and 14% on Na (11% on Na3); and the lowest mode of the waves that double the cell, at X, is 36 cm⁻¹, moving the atoms mostly across the wavevector, with 46% of its kinetic energy on Sb, 32% on S and 22% on Na. Under 40 cm⁻¹ the fit can be off by tens of cm⁻¹, and can hide a weak instability. A mode can be low because its atoms are heavy, so these shares needn't show which atom is held most loosely.", "At 300 K its phonons are strongly damped. Heat then also shifts their frequencies, which is left out, and can change the value by a third or more.", "A separate calculation of its harmonic spectrum, by frozen waves, found no imaginary mode at its own wavevectors.", "The remaining notes are on the crystal's structure and ground state.", "The crystal lies 8 meV per atom above another structure of this formula, one built by analogy with a form of Na₃SbO₃, in space group I-43m."]}, "run_times": {"this_property": ["Drawing of randomly displaced supercells: 2 s on 4 vCPUs (Intel Xeon).", "r²SCAN single point, 54 runs: from 12 s (112 atoms, 2 k-points) to 78 s (140 atoms, 2×2×2 k-mesh) on 16 vCPUs, summing to 22 min.", "r²SCAN DFPT permittivity and Born charges with their ground state (28 atoms, 32 k-points, further k-points of its own for the field's response): 17 s on 16 vCPUs (AMD EPYC).", "phono3py and FourPhonon, phonon Boltzmann transport with three-phonon scattering and randomly sampled four-phonon processes, after a fit of force constants to given forces (28 atoms, 125 three-phonon q-points): 2.4 min on 16 vCPUs (AMD EPYC).", "Together these used 6.7 vCPU-hours."]}}